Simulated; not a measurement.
{"formula": "Au2(Se2O5)(SeO3)2", "space_group": "C2/c", "property": "point defect", "of": {"defect": "S on O's site", "site": ["O", "8f", 0.0966, 0.0102, 0.499]}, "method": {"name": "r²SCAN supercell at one k-point, searched from several starting structures in PBEsol, corrected for its size, and set against HSE06's band edges", "program": "VASP 6.6.1, with our DFT code for the band edges and the permittivity, and pydefect 0.10.1 for the correction"}, "notes": ["An electron that might trap itself beside it wasn't sought. Only the nearest neighbours are listed, so longer bonds may be left out. HSE06 often makes so wide a gap too narrow, by a few tenths of an eV or, in the widest, by over 2 eV, so levels may lie further from one edge or both than is given, and one just inside the true gap may be missed. The edges' error also passes into the formation energies of charged states, and of those with a shallow or localised carrier.", "The remaining notes are on the crystal's structure and ground state.", "In our tests on compounds of Rh, Ir, Pd, Pt or Au with oxygen or a halogen, the gap in r²SCAN was typically 30 to 50% narrower than HSE06's, which may itself be too wide."], "caution": "Some of these results are doubtful; see the notes after them.", "structure": {"cell": {"a": 20.503, "b": 4.189, "c": 13.412, "beta": 115.25}, "sites": [["Au", "4a", 0, 0, 0], ["Au", "4c", 0.25, 0.25, 0], ["Se", "8f", 0.0757, 0.2509, 0.2486], ["Se", "8f", 0.1675, 0.2377, 0.5877], ["O", "4e", 0, 0.0173, 0.25], ["O", "8f", 0.0342, 0.3575, 0.1096], ["O", "8f", 0.0966, 0.0102, 0.499], ["O", "8f", 0.1285, 0.0451, 0.7537], ["O", "8f", 0.1772, 0.4122, 0.4777], ["O", "8f", 0.2337, 0.0501, 0.1243]], "relaxed_in": "r²SCAN", "starting_structure": "a measured one from the Crystallography Open Database"}, "values": {"host_band_gap_eV": 2.98, "stable_charges": [2, 0], "transition_levels": [{"charges": "+2/0", "above_valence_band_eV": 1.25, "below_conduction_band_eV": 1.73}], "formation_energy_with_fermi_level_at_valence_band_top_eV": {"+2": 2.47, "0": 4.98}, "formation_energy_with_fermi_level_in_mid_gap_eV": 4.98, "growth_for_these_energies": {"chemical_potentials_from_elements_at_0_K_eV": {"S": -3.79, "O": -0.44}, "in_equilibrium_with": ["elemental Au", "solid SeO₂ from the Materials Project", "solid AuSO₄ from the Materials Project"]}}, "ground_state": {"method": "r²SCAN", "program": "our DFT code", "energy_above_hull_meV_per_atom": 0, "magnetic_order": "none"}, "notes_on_the_results": {"notes": ["Charges from +2 to −2 were calculated, in a supercell of 102 atoms whose images lie 12.0 Å apart. There, at one mean-value k-point, away from Γ, VASP relaxed 19 defect structures with PBEsol, and then, with r²SCAN, the best at each charge that the defect held. A relaxation stops, often at its first step in the second functional, once it is predicted to gain under 4 meV more in the first or 8 meV in the second, and that gain is counted. One that runs out of steps may have up to 50 meV left. The size correction (after Kumagai and Oba) uses a static permittivity of 5.4 to 10.7 by axis. Of three sites it is on the one that is lowest at a charge of 0, by 0.32 and 0.32 eV in PBEsol. Its other charges were started only there, and on another site its levels may differ. Of the six sites that O has, only three were calculated.", "Aligned by the mean electrostatic potential, HSE06's valence-band top lies 0.64 eV below r²SCAN's, and its conduction-band bottom 0.46 eV above r²SCAN's, whose gap is 1.88 eV with the supercell's settings. These values leave out spin–orbit coupling, which widens the ground state's gap by 0.05 eV. Unless it is said below, a deep level stays put while those edges move, so its depth changes by that edge's shift.", "The level (+2/0) takes more than one electron at once (negative U), and there the charge +1 lies 0.52 eV higher with its hole self-trapped (and its self-interaction taken out).", "At a charge of 0, it has 1 Se at 2.19 Å and 1 Au at 2.22 Å, where O had 1 Se at 1.72 Å and 1 Au at 1.99 Å, and lies 0.5 Å off the site. At a charge of +2, it has 1 O at 1.53 Å, where O had 1 Se at 1.72 Å and 1 Au at 1.99 Å (of which 1 Au is now 2.23 Å away and 1 Se is now 2.45 Å away), and lies 0.7 Å off the site, and 2 O atoms have moved 1.0 to 1.2 Å off their sites.", "By these energies the crystal can't form from O₂ at 1000 K and 1 bar (−1.10 eV for O), so the growth that needs the least of that gas is taken, whether or not it is the best.", "These further numbers aren't settled. The distortion that traps the hole costs 0.58 eV, so that its light would peak at 1.67 eV.", "With the Fermi level at the valence-band top, the formation energy is 4.25 eV at a charge of +1. By these runs that charge is never stable."], "on_the_method": {"known_error": "This sort of defect wasn't checked systematically, but donors' levels deeper than 0.1 eV were 0.4 eV from measured ones on average, and anion vacancies' 0.6 eV; formation energies were 0.5 eV off for Schottky and Frenkel pairs, nearly all in halides, and a like calculation of neutral oxygen vacancies was 0.8 eV off."}}, "run_times": {"this_property": ["Our DFT code, r²SCAN single point (34 atoms, 24 k-points): 18 s on 4 vCPUs (AMD EPYC).", "Our DFT code, HSE06 single point with band energies (34 atoms, 24 k-points, bands at 3 k-points): 4.2 min on 32 vCPUs (AMD EPYC).", "Our DFT code, r²SCAN single point with band energies (34 atoms, 48 k-points, bands at 4 k-points): 16 s on 16 vCPUs (AMD EPYC).", "Our DFT code, r²SCAN DFPT Γ-point phonons, permittivity and Born charges with their ground state (34 atoms, 40 k-points, further k-points of its own for the field's response): 3.6 min on 16 vCPUs (AMD EPYC).", "pydefect, finite-size charge corrections, 21 runs: 2 to 9 s each on 4 vCPUs (AMD EPYC), summing to 68 s.", "Its runs, timed or not, include those on the perfect crystal, and any on an element, but not those behind its hull of competing phases."]}}